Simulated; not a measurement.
{"formula": "WS2", "space_group": "P6_3/mmc", "property": "point defect", "of": {"defect": "interstitial Fe"}, "method": {"name": "HSE06 supercell at one k-point, with the atoms relaxed from where r²SCAN+rVV10 left them after a search in PBEsol, and corrected for its size, with r²SCAN+rVV10's changes of energy in a larger supercell of 114 atoms", "program": "VASP 6.6.1, with our DFT code for the band gap and the permittivities, and pydefect 0.10.1 for the correction", "known_error": "Twelve levels of V to Ni in five semiconductors, none an oxide or halide, lay 0.2 eV too near the valence band on average and up to 0.75; those tests had no larger supercell and no relaxation in the hybrid. This method failed a later check on impurities of many sorts, though it would have passed without the cases in Ge. It missed 11 of 52 measured levels, and we allowed at most a fifth. With each missed one put at a band edge, it was off by 17% of the gap on average, and a guess of mid-gap by 24%. That leaves out 54 more, which it hadn't settled or hadn't been run for. Of the 33 in hosts other than Ge it missed 2, and was off by 9%, against that guess's 24%."}, "notes": ["Charges from +4 to −2 were calculated, in a supercell of 54 atoms whose images lie 9.5 Å apart. There, at one mean-value k-point, away from Γ, VASP relaxed 33 defect structures with PBEsol, and then, with r²SCAN+rVV10, the best at each charge that the defect held. A relaxation stops, often at its first step in the second functional, once it is predicted to gain under 4 meV more in the first or 8 meV in the second, and that gain is counted. One that runs out of steps may have up to 50 meV left. The size correction (after Kumagai and Oba) uses a static permittivity of 5.4 to 13.3 by axis.", "Where Fe has a partly filled d or f shell, its levels are less sure, since its starting structures and spins come from semilocal functionals, and a hybrid too can misplace such a shell.", "Only its likeliest places were calculated, so a lower one may have been missed. Only the nearest neighbours are listed, so longer bonds may be left out.", "The remaining notes are on the crystal's structure and ground state.", "The gap in r²SCAN+rVV10 is typically 20 to 30% too narrow, by our tests."], "values": {"host_band_gap_eV": 1.59, "stable_charges": [1, 0], "transition_levels": [{"charges": "+1/0", "above_valence_band_eV": 1.42, "below_conduction_band_eV": 0.16}], "capture_of_a_carrier": {"charge_before": 0, "captures": "hole", "zero_phonon_line_eV": 1.42, "relaxation_energy_eV": 0.18, "mean_phonon_energy_meV": 35, "huang_rhys_factor": 5.0, "classical_barrier_to_nonradiative_capture_eV": 2.2, "emission_peak_if_radiative_eV": 1.25, "emission_width_at_300_K_eV": 0.24}}, "structure": {"cell": {"a": 3.17, "c": 12.492}, "sites": [["W", "2c", "1/3", "2/3", 0.25], ["S", "4f", "1/3", "2/3", 0.6249]], "relaxed_in": "r²SCAN+rVV10", "starting_structure": "a measured one from the Crystallography Open Database"}, "ground_state": {"method": "r²SCAN+rVV10", "program": "our DFT code", "energy_above_hull_meV_per_atom": 0, "magnetic_order": "none"}, "notes_on_the_results": {"notes": ["VASP then relaxed the perfect cell and five of the defect's structures in HSE06, on the same lattice but without dispersion forces. The perfect cell's atoms moved by up to 0.02 Å, which gained 0.13 eV, and the defect's structures were given the same moves beforehand. The valence-band top is the perfect cell's highest level, moved by r²SCAN's step from its k-point to the true top. The gap of 1.59 eV is HSE06's by our DFT code on r²SCAN's structure, plus the 0.01 eV by which relaxing widened it at the cell's k-point. These values leave out spin–orbit coupling, which narrows the ground state's gap by 0.05 eV.", "With r²SCAN+rVV10, VASP also relaxed the states that are stable or nearly so in a larger supercell, of 114 atoms whose images lie 13.8 Å apart, and corrected them likewise. That changed their energies by +0.23 eV at +2, +0.05 eV at +1, +0.01 eV at 0, +0.01 eV at −1 and +0.11 eV at −2. HSE06 wasn't run in that cell, and its energies at those charges are given the same changes.", "As the Fermi level rises through the gap, the defect's charge goes from +1 to 0. (+1/0) lies 1.42 eV above the valence-band top and 0.16 eV below the conduction-band bottom. No negative state was found to be stable in the gap (though the crossing (0/−1) lies only 0.16 eV inside the conduction band).", "Counting from the valence-band top, the study from r²SCAN+rVV10's energies, in HSE06's gap of 1.58 eV on r²SCAN's structure, has (+1/0) at 0.87 eV; (0/−1) at 1.37 eV; (−1/−2) at 1.46 eV.", "At a charge of +1, with three unpaired electrons and 90% of the atoms' spin on one Fe, it has 4 S at 2.18 to 2.28 Å. At a charge of 0, with two unpaired electrons and 79% of the atoms' spin on one Fe, it has 4 S at 2.17 to 2.24 Å.", "The defect's own relaxation in HSE06 gained 0.06 eV at +2, 0.05 eV at +1, 0.06 eV at 0, 0.18 eV at −1 and 0.01 eV at −2.", "At a charge of 0 the defect can capture a hole from the valence-band top, which frees 1.42 eV. The atoms then move, by 2.7 amu^½ Å in mass-weighted distance, and give 0.18 eV to phonons, so the emission peaks at 1.25 eV. By the forces that set off that motion, the phonons' mean energy is 35 meV, and so the Huang–Rhys factor is 5.0. That makes the band 0.19 eV wide at half its height in the cold, and 0.24 eV at 300 K. The two states' parabolas cross 2.2 eV up, which is the classical barrier to capture without light. Any error in HSE06's gap passes into these energies. Stiff modes rule the phonons' mean energy, so the Huang–Rhys factor is a lower bound. This isn't the light of a transition within Fe's own d or f shells, which wasn't calculated. In our one test, HSE06 put the emission of C in GaN 0.6 eV too low.", "The functionals r²SCAN+rVV10, HSE06 and DD-RSH-CAM agree that this defect can turn positive (a donor level), but not on whether it can also turn negative (an acceptor level): in r²SCAN+rVV10 it is stable at a charge of +1, 0, −1 and −2; in HSE06 at +1 and 0; in DD-RSH-CAM at +2, +1 and 0. A level counts here however deep it is, and needn't dope the crystal. The one level that can be compared is (+1/0): r²SCAN+rVV10, HSE06 and DD-RSH-CAM put it 55%, 89% and 98% of the way up their gaps, and differ by 43% of the gap. These results aren't independent: each hybrid starts from r²SCAN+rVV10's structures and spins and tries no other charge, and r²SCAN+rVV10 takes HSE06's band edges.", "Across a series of dopants between the atoms in this crystal, r²SCAN+rVV10, HSE06 and DD-RSH-CAM only partly agree on the trend of the levels that all three give as values. Among 6 dopants, 10 pairs of those levels have the same charges and lie at least 5% of the gap apart in some functional, and all three put 7 of these pairs in the same order. That leaves out any level that one of them doesn't settle, on which they may agree less. On whether a dopant can turn positive, negative, both or neither anywhere in the gap, they agree for 10 of the 11 whose stable charges all three give."]}, "run_times": {"this_property": ["Our DFT code, r²SCAN single point, 2 runs (6 atoms): 5 s (98 k-points) and 5 s (432 k-points) on 4 vCPUs (AMD EPYC).", "Our DFT code, r²SCAN single point with band energies, 4 runs (6 atoms): from 4 s (98 k-points, bands at 7 k-points) to 5 s (98 k-points, bands at 21 k-points) on 4 vCPUs (AMD EPYC), summing to 18 s.", "Our DFT code, HSE06 single point with band energies (6 atoms, 243 k-points, bands at 4 k-points): 33 s on 16 vCPUs (AMD EPYC).", "Our DFT code, r²SCAN DFPT Γ-point phonons, permittivity and Born charges with their ground state (6 atoms, 243 k-points, further k-points of its own for the field's response): 18 s on 16 vCPUs (AMD EPYC).", "pydefect, finite-size charge corrections, 41 runs: 2 to 3 s each on 4 vCPUs (AMD EPYC), summing to 1.8 min.", "Its runs, timed or not, include those on the perfect crystal, and the semilocal search for the defect's structures."]}}